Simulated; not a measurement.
{"formula": "KYSnBr6", "space_group": "P-31c", "property": "lattice thermal conductivity", "of": {"temperature_K": 300}, "method": {"name": "harmonic phonons by finite displacements in r²SCAN+rVV10", "program": "Our DFT code for the forces and phonopy 4.13 for the interpolation, with our own scripts for the force constants and sums", "known_error": "In our tests of r²SCAN, 11 of 136 crystals with a measured structure had an imaginary mode, and in 7 crystals whose lowest mode was at 20i to 73i cm⁻¹, VASP's lay within 9 cm⁻¹ of it."}, "notes": ["The values leave out spin–orbit coupling.", "The remaining notes are on the crystal's structure and ground state.", "The gap of a halide in r²SCAN+rVV10 is typically 25 to 35% too narrow, by our tests.", "With spin–orbit coupling a gap in r²SCAN+rVV10 is usually too narrow, so it needn't be nearer the real one than the gap without."], "caution": "Some of these results are doubtful; see the notes after them.", "values": {"conductivity_W_per_m_K": null}, "structure": {"cell": {"a": 7.472, "c": 13.445}, "sites": [["K", "2b", 0, 0, 0], ["Y", "2c", "1/3", "2/3", 0.25], ["Sn", "2d", "2/3", "1/3", 0.25], ["Br", "12i", 0.0174, 0.3733, 0.1296]], "relaxed_in": "r²SCAN+rVV10", "starting_structure": "a calculated one from the Alexandria database"}, "ground_state": {"method": "r²SCAN+rVV10", "program": "our DFT code", "energy_above_hull_meV_per_atom": 26, "magnetic_order": "none"}, "notes_on_the_results": {"notes": ["No conductivity was calculated, since the Boltzmann equation needs every phonon to be real.", "There are imaginary modes at 2 of the 4 wavevectors that were calculated. The lowest calculated mode is 16i cm⁻¹ at Γ. It has 85% of its kinetic energy on Br and 11% on K, and moves the atoms mostly perpendicular to c. K moves furthest. So the crystal would probably distort at 0 K, unless zero-point motion prevents it. Heat can make such a structure stable, which harmonic phonons can't show."]}, "run_times": {"this_property": ["Our DFT code, r²SCAN+rVV10 single point (18 atoms, 24 k-points): 47 s on 4 vCPUs (Intel Xeon).", "Our DFT code, r²SCAN+rVV10 single point, 47 runs: from 9 s (18 atoms, 24 k-points) to 48 s (36 atoms, 12 k-points) on 16 vCPUs, summing to 21 min.", "Our DFT code, r²SCAN DFPT permittivity and Born charges with their ground state (18 atoms, 18 k-points, further k-points of its own for the field's response): 25 s on 16 vCPUs (Intel Xeon).", "phonopy, phonon spectrum and thermal properties from given force constants (18 atoms): 4 s on 4 vCPUs (AMD EPYC).", "phonopy, phonon density of states from given force constants (18 atoms): 2 s on 4 vCPUs (AMD EPYC).", "Together these used 5.7 vCPU-hours."]}}